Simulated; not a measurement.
{"formula": "TiNi", "space_group": "Cmcm", "property": "phonon-limited electrical resistivity", "method": {"name": "An attempt at harmonic phonons and their coupling to the electrons by linear response in r²SCAN, without spin–orbit coupling", "program": "dft", "known_error": "In our tests, several metals that have been made had an imaginary phonon in PBEsol, and of the 48 that didn't, three had one in r²SCAN."}, "structure": {"cell": {"a": 2.903, "b": 9.371, "c": 3.976}, "sites": [["Ti", "4c", 0, 0.1422, 0.25], ["Ni", "4c", 0, 0.4147, 0.25]], "relaxed_in": "r²SCAN", "starting_structure": "a measured one from the Crystallography Open Database"}, "values": {"resistivity_300K_microohm_cm": null}, "ground_state": {"method": "r²SCAN", "program": "dft", "energy_above_hull_meV_per_atom": 0, "magnetic_order": "none"}, "notes_on_the_results": {"notes": ["No value is given. In r²SCAN it has an imaginary harmonic phonon, of 1.0i meV at q = (0, 1, 0) in the reciprocal axes of the cell that is given, which is small enough to be an error of the meshes or the functional. In that phonon, Ni has 56% of the atoms' mean square displacement and Ti 44%. That displacement is 100% along a. Of the mean square motion between Ni and its nearest neighbours (Ti and Ni), 1% is along the bonds and the rest across them. There were 2 runs, in which the phonons' mesh, the k-points and the Fermi surface's mesh stood for supercells of the following widths. At 12, 36 and 95 Å, a calculated phonon was imaginary, at 1.0i meV. At 12, 48 and 95 Å, the same happened.", "The remaining notes are on the crystal's structure and ground state.", "The crystal's relaxation began in space group P2_1/m with 4 atoms in the primitive cell, and ended within 0.03 Å of the higher symmetry of space group Cmcm."]}, "run_times": {"this_property": ["r²SCAN single point (4 atoms, 162 k-points): 3 s on 4 vCPUs (Intel Xeon 6975P-C).", "r²SCAN relaxation, 2 runs (4 atoms, 3 steps): 9 s (756 k-points) and 24 s (3,840 k-points) on 4 vCPUs.", "r²SCAN DFPT electron–phonon coupling with its ground state, Boltzmann resistivity and Eliashberg equations, completed despite an imaginary phonon, 2 runs (4 atoms, 36-point q-mesh, 18,432-point fine k- and q-mesh): 6.7 min (972 k-points) and 7.4 min (2,304 k-points) on 60 vCPUs (Intel Xeon).", "Together these used 14 vCPU-hours."]}}